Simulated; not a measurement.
{"formula": "Cs3MgH5", "space_group": "I4/mcm", "property": "large polarons", "method": {"name": "r²SCAN, by Fröhlich's model and Feynman's solution of it, from the band masses, the Born charges and the vibrations at Γ", "program": "dft", "known_error": "In our tests on six simple semiconductors and halides, the electrons' coupling lay within 20% of the value that follows from measurements in five (listed by Devreese, arXiv:cond-mat/0004497) and was half of it in CuCl (whose measured phonon we took from memory), and holes, edges of d or f bands and compounds of Pb, Bi or Po weren't tested."}, "notes": ["Masses are in electron masses, at the polar phonons' energy from each band edge, and α is the Fröhlich coupling. The model leaves out short-range forces, which can trap a carrier whatever its α.", "The remaining notes are on the crystal's structure and ground state.", "The gap in r²SCAN is typically 20 to 30% too narrow, by our tests."], "structure": {"cell": {"a": 8.327, "c": 12.77}, "sites": [["Cs", "4a", 0, 0, 0.25], ["Cs", "8h", 0.1792, 0.6792, 0], ["Mg", "4b", 0, 0.5, 0.25], ["H", "4c", 0, 0, 0], ["H", "16l", 0.1256, 0.6256, 0.3373]], "relaxed_in": "r²SCAN", "starting_structure": "a measured one, of the deuterated compound, from the Crystallography Open Database"}, "values": {"electron_frohlich_coupling": null, "electron_polaron_binding_meV": null, "electron_polaron_mass_m_e": null, "hole_frohlich_coupling": 3.4, "hole_polaron_binding_meV": 225, "hole_polaron_mass_m_e": 2.0, "mean_longitudinal_polar_phonon_meV": 63}, "ground_state": {"method": "r²SCAN", "program": "dft", "energy_above_hull_meV_per_atom": 0, "magnetic_order": "none"}, "notes_on_the_results": {"notes": ["ε∞ is 2.91 and ε₀ is 8.65, and 1/ε∞ − 1/ε₀, as a mean over directions, is 0.228. The longitudinal polar modes that screen most lie between 19 and 156 meV. One mean stands for them only roughly.", "Electrons, at Γ: the conductivity mass is 0.79, and α uses ⟨√m⟩² = 1.1. Summed over the polar modes, α is 3.81, and with a mean phonon of 62 meV the length √(ħ/2mω) is 7.5 Å. The polaron is bound by 251 meV, and its mass is 2.7. With the band's anisotropy, the coupling adds to the polaron's mass, to first order, as α = 5.28 would in a round band. By direction and band, the masses run from about 0.55 to 4.9 or more, so one mass stands for them only roughly. The conductivity mass and the polaron's mass are unsure, since they depend on how the band is interpolated and averaged between the calculated directions. The band is no ellipsoid, and by a rough estimate its warping could change the polaron's mass by over a fifth. None of these numbers for the electrons counts as a value, since in some directions their band turns back short of the energy at which its mass is fitted, so that the fitted masses jump from one direction to the next, and since in r²SCAN another valley, or a flat stretch of the band, lies within 0.05 eV of their edge, and the model leaves that out.", "Holes, at Γ: the conductivity mass is 0.92, and α uses ⟨√m⟩² = 0.88. Summed over the polar modes, α is 3.40, and with a mean phonon of 63 meV the length √(ħ/2mω) is 8.3 Å. The polaron is bound by 225 meV, and its mass is 2.0.", "Each band within 0.12 eV of an edge is calculated out to 0.4 Å⁻¹ from it, and interpolated smoothly between the calculated directions. The conductivity mass is from the carriers' mean squared speed in those bands, by Boltzmann's weights. Their kT is set to two fifths of the phonons' energy, so that a parabolic band's current would be carried at that energy.", "For the coupling and the range of masses, a band is taken as a parabola in each direction, which understates α and the polaron's mass where it flattens further out. Where it doesn't reach the phonons' energy, the parabola is fitted where it comes nearest to that, and is rough. In the coupling, a split-off band counts by its Boltzmann factor at 300 K, or is left out if it's over 0.04 eV away and flat in some direction. A polaron's mass is the conductivity mass times the factor that Feynman's whole solution gives for the ellipsoid that best fits its band."]}, "run_times": {"this_property": ["r²SCAN DFPT Γ-point phonons, permittivity and Born charges with their ground state (18 atoms, 75 k-points, further k-points of its own for the field's response): 29 s on 16 vCPUs (AMD EPYC).", "r²SCAN single point with band energies (18 atoms, 3×3×3 k-mesh, bands at 49 k-points): 8 s on 16 vCPUs (AMD EPYC).", "Together these used 9.9 vCPU-minutes."]}}